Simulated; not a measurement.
{"formula": "Sr10Al4Si6O", "space_group": "Immm", "property": "electron–phonon coupling and superconductivity", "method": {"name": "An attempt at harmonic phonons and their coupling to the electrons by linear response in r²SCAN, without spin–orbit coupling", "program": "dft", "known_error": "In our tests, several metals that have been made had an imaginary phonon in PBEsol, and of the 48 that didn't, three had one in r²SCAN."}, "values": {"electron_phonon_coupling_lambda": null, "superconducting_temperature_K": null}, "structure": {"cell": {"a": 4.828, "b": 13.347, "c": 18.452}, "sites": [["Sr", "2a", 0, 0, 0], ["Sr", "2c", 0.5, 0.5, 0], ["Sr", "4g", 0, 0.3137, 0], ["Sr", "4j", 0.5, 0, 0.3451], ["Sr", "8l", 0, 0.1622, 0.1936], ["Al", "8l", 0, 0.3427, 0.4293], ["Si", "4j", 0.5, 0, 0.1456], ["Si", "8l", 0, 0.179, 0.3687], ["O", "2d", 0.5, 0, 0.5]], "relaxed_in": "r²SCAN", "starting_structure": "a calculated one from the Materials Project"}, "ground_state": {"method": "r²SCAN", "program": "dft", "energy_above_hull_meV_per_atom": 11, "magnetic_order": "none"}, "notes_on_the_results": {"notes": ["No value is given. In r²SCAN it has an imaginary harmonic phonon, of 3.6i meV at Γ, but the energy's curvature along that mode is only −0.093 eV/Å². That is small enough to be an error of the meshes or the functional. In that phonon, O has 77% of the atoms' mean square displacement and Sr 19%. That displacement is 98% along c. Of the mean square motion between O and its nearest neighbours (Sr), nearly all is across the bonds. There were 2 runs, in which the phonons' mesh, the k-points and the Fermi surface's mesh stood for supercells of the following widths. At 13, 27 and 80 Å, a calculated phonon was imaginary, at 3.6i meV. At 13, 40 and 80 Å, the same happened."]}, "run_times": {"this_property": ["r²SCAN single point (21 atoms, 24 k-points): 22 s on 4 vCPUs (Intel Xeon).", "r²SCAN single point (21 atoms, 160 k-points): 11 s on 16 vCPUs (AMD EPYC).", "r²SCAN relaxation (21 atoms, 81 k-points, 2 steps): 13 s on 16 vCPUs (Intel Xeon).", "r²SCAN DFPT electron–phonon coupling with its ground state, Boltzmann resistivity and Eliashberg equations, stopped early after an imaginary phonon, 2 runs (21 atoms, 3-point q-mesh): 2.8 min (24 k-points) and 6.7 min (81 k-points) on 60 vCPUs (Intel Xeon).", "Together these used 9.6 vCPU-hours."]}}